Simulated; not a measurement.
{"formula": "Fe2Ni9Sb", "space_group": "P4/mmm", "property": "orbital make-up of the electronic states", "method": {"name": "r²SCAN, with Löwdin's projections of the states", "program": "our DFT code", "known_error": "In our tests on 61 crystals, our DFT code and VASP agreed within 0.05 eV on a centre and 1 point on a share nine times in ten, but another choice of orbitals often changes a share by 10 to 60% of itself, and typically moves a centre by 0.1 eV, or by 0.3 for an early metal's d and 0.7 for a metal's p."}, "notes": ["Our DFT code projects the states on free atoms' orbitals, made orthogonal by Löwdin's method, and our own script averages over energy, so counts and shares are approximate.", "A shell's centre is the mean energy of the middle 80% of its filled states, over all its element's atoms, and its marks are the means around their 10% and 90% points. Its count includes its share of the bonds, so a formally empty shell has one too.", "Energies are from the Fermi level, and states are counted down to −12 eV, or −17 for Sb 5s and Sb 5p. A shell may have gaps between its marks, so its centre is a mean and needn't be a level. Weight in a distant band can pull a mark far out, and the centre too.", "Densities of states are of both spins, and are converged to about 5%, except beside narrow peaks and in dips. Those at the Fermi level are averaged over about 0.1 eV, so beside a steep edge they take in its tail.", "The rest of the states lies in shells that aren't named, such as most elements' outer s, or in no orbital, as between the atoms. Most metals' empty p shells aren't projected on, so their neighbours' counts and shares take in part of that weight.", "These states are calculated without spin–orbit coupling, which would split Sb 5p.", "The remaining notes are on the crystal's structure and ground state.", "r²SCAN puts the magnetic metals Cr, Fe and Co too low in energy beside many of their compounds, so one that has been made can seem unstable, most of all where that element is among its competing phases.", "r²SCAN can give a metal moments that are too large, or that the real one lacks, and can choose the wrong order."], "caution": "The crystal's structure or ground state is in some doubt; see the notes after the results.", "values": {"filled_shells": {"Fe 3d": {"electrons_per_atom": 6.5, "centre_eV": -3.86, "lower_mark_eV": -5.5, "upper_mark_eV": -1.5}, "Ni 3d": {"electrons_per_atom": 8.9, "centre_eV": -2.34, "lower_mark_eV": -4.3, "upper_mark_eV": -1.0}, "Sb 5s": {"electrons_per_atom": 1.6, "centre_eV": -11.06, "lower_mark_eV": -12.9, "upper_mark_eV": -4.3}, "Sb 5p": {"electrons_per_atom": 3.6, "centre_eV": -5.47, "lower_mark_eV": -7.8, "upper_mark_eV": -2.0}}, "states_at_the_fermi_level_per_eV_per_atom": 0.55, "mean_states_per_eV_per_atom_in_ranges_from_the_fermi_level": {"−1.5 to 0 eV": 1.33, "−0.3 to 0 eV": 0.42, "0 to 0.3 eV": 0.74, "0 to 1.5 eV": 0.81}, "shares_at_the_fermi_level_percent": {"Ni 3d": 81, "Fe 3d": 6, "Sb 5p": 4, "the rest": 9}, "states_at_the_fermi_level_per_eV_per_atom_of_its_element": {"Fe 3d": 0.21, "Ni 3d": 0.59, "Sb 5s": 0.017, "Sb 5p": 0.24}}, "structure": {"cell": {"a": 3.587, "c": 10.686}, "sites": [["Fe", "2g", 0, 0, 0.3405], ["Ni", "1c", 0.5, 0.5, 0], ["Ni", "2e", 0, 0.5, 0.5], ["Ni", "2h", 0.5, 0.5, 0.3387], ["Ni", "4i", 0, 0.5, 0.1803], ["Sb", "1a", 0, 0, 0]], "relaxed_in": "r²SCAN", "starting_structure": "a calculated one from the Alexandria database"}, "ground_state": {"method": "r²SCAN", "program": "our DFT code", "energy_above_hull_meV_per_atom": 27, "magnetic_order": "antiferromagnetic", "kind_of_order_is_decided_in_this_method": false}, "notes_on_the_results": {"notes": ["Within 1.5 eV of the Fermi level the density of states, per eV and atom and averaged over about 0.1 eV, is highest (3.26) at the lower end of that range. Within 1.5 eV of the Fermi level it is lowest (0.36) at −0.30 eV.", "The remaining notes are on the crystal's structure and ground state.", "The magnetic order is undecided, since the lowest states are too close to rank with confidence."]}, "run_times": {"this_property": ["Our DFT code, r²SCAN single point with density of states (24 atoms, 300 k-points, 972-point k-mesh for the density of states, spin-polarised): 86 s on 16 vCPUs (AMD EPYC)."]}}